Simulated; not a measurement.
{"formula": "AsSeI", "space_group": "P2_1/c", "property": "relaxed structure and ground state", "method": {"name": "r²SCAN-L", "program": "VASP 6.6.1", "in_general": "The crystal is relaxed with density functional theory in VASP, a plane-wave PAW code, using r²SCAN-L, a meta-GGA functional that takes the density's Laplacian in place of the orbitals' kinetic energy, with spin. DFT starts from a learned potential's guess (PET-MAD or PET-OMat) where that lies near the starting structure, and from the starting structure too where the guess goes far. A few collinear magnetic orders are tried wherever a moment survives, and the relaxation keeps the starting symmetry unless such an order lowers it. All this is at 0 K, for perfectly ordered crystals, without zero-point energy, spin–orbit coupling, a Hubbard U or long-range dispersion forces. VASP gives the energies, forces and stresses, and our own optimiser moves the atoms and the cell, with the stress corrected for the finite cutoff. With moments it converges badly in VASP at these settings. In our tests on 16 small magnets a tenth of its runs failed, and only four crystals had a result after four or more hours on 16 CPUs. Four elements that it doesn't take here converged in it to energies that seem too low by over 0.1 eV per atom, and a compound could do the same.", "caveats": ["Spin–orbit coupling, which is left out, may narrow this gap. In our tests on 207 iodides, pooled over methods from PBE and r²SCAN to hybrids and G₀W₀, it took 0.2 eV off the gap in the median, and up to 0.5.", "In our tests this functional took one or more elements, which it isn't run on, to energies that seem too low by over 0.1 eV per atom. A compound could do the same."]}, "structure": {"cell": {"a": 9.232, "b": 4.245, "c": 13.446, "beta": 131.74}, "sites": [["As", "4e", 0.2153, 0.1567, 0.3628], ["Se", "4e", 0.0887, 0.5593, 0.1899], ["I", "4e", 0.3559, -0.0083, 0.0782]], "relaxed_in": "r²SCAN-L", "starting_structure": "a measured one from the Crystallography Open Database", "before_relaxation": {"space_group": "P2_1/c", "cell": {"a": 8.839, "b": 4.189, "c": 12.729, "beta": 129.99}, "sites": [["As", "4e", 0.2187, 0.1378, 0.3608], ["Se", "4e", 0.0844, 0.5389, 0.1814], ["I", "4e", 0.3577, 0.0106, 0.0819]]}}, "values": {"volume_Å3_per_atom": 32.77, "density_g_per_cm3": 4.74, "formation_energy_eV_per_atom": -0.182, "band_gap_eV": 1.58, "least_direct_gap_eV": 1.65, "magnetic_order": "none"}, "measured": ["Measured at an unlisted temperature: a = 8.839 Å, b = 4.189 Å, c = 12.729 Å and β = 129.99° (Doklady Akademii Nauk SSSR 251, 1396, 1980; COD 1530126). The relaxed volume is 8.9% larger. In the measured cell, the relaxed fractional coordinates put every atom within 0.13 Å of its measured place."], "notes_on_the_results": {"notes": ["Relaxed AsSeI: space group P2_1/c, 12 atoms in the primitive cell, 32.77 Å³ per atom, 4.74 g/cm³", "Neighbours: As has 2 Se at 2.43 and 2.46 Å and 1 I at 2.70 Å [AsSe₂I trigonal pyramid]. Se has 2 As at 2.43 and 2.46 Å (97° apart). I has 1 As at 2.70 Å.", "The strongest bonds, judged by their lengths, form chains, and the shortest contact between those is As–I at 3.76 Å.", "Formation energy: −0.182 eV per atom, from grey As (space group R-3m), trigonal Se (space group P3_121) and solid I₂ (space group Cmce).", "Magnetism: no moments survive from a start with parallel spins.", "Band gap (r²SCAN-L): 1.58 eV, indirect, from Γ to the zone-boundary point k = (0.5, 0, 0). The least direct gap is 1.65 eV, at the zone-boundary point k = (0.5, 0, 0). Spin–orbit coupling, which is left out, may narrow this gap. In our tests on 207 iodides, pooled over methods from PBE and r²SCAN to hybrids and G₀W₀, it took 0.2 eV off the gap in the median, and up to 0.5. Here k is in the reciprocal axes of the conventional cell."]}, "run_times": {"this_calculation": ["VASP, r²SCAN-L single point (12 atoms, 12 k-points, spin-polarised, light settings): 4.3 min on 4 vCPUs (AMD EPYC).", "The learned potential PET-OMat, finite-difference Hessian to precondition DFT's relaxation, 2 runs (12 atoms): 10 to 13 s each on 4 vCPUs (AMD EPYC).", "VASP, r²SCAN-L relaxation, 2 runs (12 atoms): 6.0 min (60 k-points, 3 steps) and 13 min (12 k-points, 6 steps) on 16 vCPUs.", "VASP, r²SCAN-L single point with band energies (12 atoms, 24 k-points, bands at 119 k-points): 5.4 min on 16 vCPUs (Intel Xeon).", "Together these used 6.8 vCPU-hours."]}}